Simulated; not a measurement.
{"material": "amorphous Sb₁₆Ge₁₄Se₅₃Te₁₇", "family": "selector and phase-change alloys", "design": {"base": "Se", "second": "Ge", "second_percent": 14, "third": "Te", "third_percent": 17, "fourth": "Sb", "fourth_percent": 16}, "nominal_atomic_percent": {"Ge": 14.0, "Sb": 16.0, "Se": 53.0, "Te": 17.0}, "method": "One cell of this glass, which learned potentials quenched from the melt and DFT then relaxed. One cell's values scatter about the glass's. The melts were cooled under a load, which was chosen to bring six trial glasses near their measured densities. So fast a quench leaves more disorder than a real glass has, and the composition may really crystallise or unmix. VASP then calculated the cells in r²SCAN+rVV10 at one k-point, without spin. A cell counts as relaxed if no force is over 0.15 eV/Å. A learned potential proposes how the ions follow a strain or a field, and directions in which it slides are pinned. That can leave one cell's modulus a fifth too high. The moduli are Voigt's averages, an upper bound. Neighbours are counted within 0.4 Å of the sum of their covalent radii but not across four-membered rings, and their means are over the atoms. The mean bond length averages each kind of bond's median. The formation energy is from the elements' crystals and molecules, whose runs had their own cutoff and k-meshes, with no correction. The electrons' responses are plain r²SCAN's. The spectrum is of independent electrons on a finer mesh, with the empty bands raised by HSE06's shift. Tauc's line is fitted where α is 100,000 to 400,000 per cm. The index is at 1550 nm, from that spectrum alone. The index leaves out the defects' absorption, below the Tauc gap or under 0.25 eV in r²SCAN. A nearly gapless cell's index can be a fifth from the others'.", "check_against_measurements": {"summary": "Against measurements on chalcogenide films and glasses, this method's mean error, and its root-mean-square error in a change, were: density 3% low and 4% (32 cases, and 1 with no value); Young's modulus 14% low and 20% (32 cases); index 7% high and 11% (18 cases); dielectric constant κ 4% high and 24% (8 cases, and 2 with no value); Tauc gap 22% low and 29% (27 cases). Over amorphous materials of all sorts, they were 1% high and 2% for 50 bond lengths, and 1% high and 13% for 53 coordination numbers. Between like materials the Tauc gap did no better than predicting no change. There were too few cases to judge dielectric constant κ. No formation energy or thermal conductivity was compared.", "properties": {"density": {"bar": "met", "least_change_taken_as_resolved": "10%"}, "Young's modulus": {"bar": "missed, with an error in a change of 20%, against a bar of 13% and 44% for predicting no change", "least_change_taken_as_resolved": "22%"}, "refractive index": {"bar": "missed, with an error in a change of 11%, against a bar of 3.5% and 22% for predicting no change", "least_change_taken_as_resolved": "13%"}, "mean bond length": {"bar": "missed, with an error in a change of 2.7% among films, against a bar of 2% and 22% for predicting no change", "least_change_taken_as_resolved": "4%"}, "mean coordination number": {"bar": "missed, with an error in a change of 13% (15% among films), against a bar of 10% and 69% for predicting no change", "least_change_taken_as_resolved": "17%"}}, "failed": {"Tauc gap, between like materials": "an error in a change of 29%, against a bar of 9% and 24% for predicting no change"}}, "atoms_in_the_cell": {"Ge": 14, "Sb": 16, "Se": 53, "Te": 17}, "density_g_per_cm3": 4.807, "youngs_modulus_gpa": 15.906, "mean_coordination": 2.46, "mean_bond_length_angstrom": 2.535, "formation_energy_ev_per_atom": -0.144, "static_dielectric_constant": 13.919, "refractive_index": 2.959, "tauc_gap_ev": 1.329, "bulk_modulus_gpa": 13.18, "shear_modulus_gpa": 6.123, "electronic_dielectric_constant": 8.324, "hse06_gap_between_levels_at_gamma_ev": 1.374, "failures": [], "structure_from_the_learned_potential": {"cubic_cell_side_angstrom": 14.656, "positions_angstrom": {"Ge": [[4.159, 7.056, 4.673], [6.391, 2.956, 3.118], [2.946, 3.138, 13.124], [3.738, 9.645, 12.297], [11.964, 6.371, 3.625], [14.265, 13.672, 13.908], [5.379, 11.82, 0.187], [0.75, 7.557, 3.554], [5.915, 4.3, 6.534], [11.203, 5.647, 13.174], [11.999, 12.377, 6.323], [12.628, 9.897, 8.9], [1.783, 11.506, 14.652], [4.205, 6.154, 11.498]], "Sb": [[8.256, 3.475, 13.844], [5.282, 0.319, 5.853], [12.934, 3.079, 2.369], [12.59, 8.427, 14.576], [2.098, 0.885, 1.335], [8.687, 0.086, 12.511], [10.684, 14.541, 3.865], [0.119, 3.88, 10.676], [5.16, 9.9, 3.29], [0.072, 9.586, 11.447], [1.961, 6.861, 8.954], [7.213, 14.006, 2.631], [8.003, 2.007, 9.375], [10.909, 11.837, 13.784], [6.72, 9.3, 6.705], [9.561, 13.255, 8.598]], "Se": [[11.606, 9.751, 12.433], [3.907, 1.267, 14.19], [13.437, 1.906, 9.591], [3.435, 12.311, 1.514], [9.66, 12.072, 6.128], [13.744, 11.563, 10.096], [13.701, 7.904, 9.647], [6.613, 10.049, 1.116], [10.313, 8.097, 3.392], [0.526, 6.118, 5.441], [6.335, 7.591, 3.898], [14.336, 12.017, 1.038], [6.604, 11.287, 4.968], [2.504, 9.956, 10.316], [4.342, 5.634, 9.212], [4.977, 4.362, 12.79], [13.013, 10.203, 6.557], [12.929, 6.658, 5.822], [13.814, 6.548, 2.077], [8.489, 0.564, 7.245], [2.907, 7.114, 2.632], [7.785, 5.35, 0.958], [8.929, 12.17, 12.147], [10.831, 3.391, 13.842], [2.324, 9.239, 14.212], [10.163, 0.934, 10.533], [11.745, 0.861, 1.736], [12.276, 13.794, 12.671], [3.802, 4.943, 5.605], [7.925, 4.814, 11.579], [1.848, 6.457, 11.608], [3.811, 8.788, 6.348], [1.462, 12.775, 12.674], [2.138, 2.308, 11.07], [8.224, 1.717, 2.204], [4.498, 1.7, 3.671], [6.603, 0.463, 10.987], [12.137, 13.728, 8.227], [5.453, 8.025, 12.235], [13.731, 2.706, 4.832], [0.798, 4.643, 8.302], [4.939, 11.681, 12.535], [10.352, 7.131, 0.154], [10.797, 4.437, 3.012], [6.489, 13.898, 0.141], [9.457, 12.787, 2.344], [13.43, 6.227, 13.017], [7.602, 3.872, 4.946], [1.203, 13.76, 9.102], [12.884, 13.212, 4.328], [1.442, 4.478, 14.447], [5.642, 4.523, 1.517], [0.021, 1.267, 14.452]], "Te": [[10.078, 9.668, 9.389], [0.715, 10.145, 3.939], [0.923, 0.805, 7.21], [4.627, 12.439, 7.627], [11.693, 9.986, 2.401], [9.736, 8.972, 6.67], [11.493, 2.338, 6.061], [7.069, 6.088, 8.111], [6.653, 11.004, 9.002], [9.583, 6.15, 6.781], [1.337, 9.844, 6.555], [3.647, 13.977, 9.723], [2.193, 3.609, 2.086], [2.571, 14.038, 5.493], [4.923, 2.275, 7.903], [10.137, 5.852, 10.829], [11.733, 3.538, 8.501]]}}, "structure_relaxed_by_dft": {"cubic_cell_side_angstrom": 14.766, "positions_angstrom": {"Ge": [[4.086, 7.054, 4.62], [6.361, 2.951, 3.167], [2.96, 3.197, 13.306], [3.772, 9.745, 12.342], [11.985, 6.423, 3.716], [14.392, 13.807, 14.0], [5.445, 11.906, 0.142], [0.665, 7.58, 3.558], [5.905, 4.314, 6.573], [11.258, 5.673, 13.272], [12.085, 12.508, 6.404], [12.781, 10.031, 8.935], [1.839, 11.647, 14.711], [4.211, 6.207, 11.624]], "Sb": [[8.266, 3.523, 14.022], [5.35, 0.322, 5.858], [12.941, 3.159, 2.368], [12.636, 8.479, 14.677], [2.039, 0.933, 1.36], [8.848, 0.116, 12.613], [10.651, 14.665, 3.916], [0.15, 3.925, 10.766], [5.191, 9.957, 3.293], [0.134, 9.673, 11.507], [2.056, 6.856, 8.994], [7.199, 14.092, 2.543], [8.093, 2.004, 9.457], [11.085, 11.914, 13.808], [6.829, 9.422, 6.774], [9.685, 13.352, 8.741]], "Se": [[11.745, 9.802, 12.466], [3.909, 1.313, 14.369], [13.59, 1.942, 9.731], [3.505, 12.452, 1.457], [9.746, 12.138, 6.276], [13.895, 11.67, 10.18], [13.894, 8.043, 9.667], [6.733, 10.22, 1.162], [10.33, 8.163, 3.501], [0.485, 6.207, 5.485], [6.273, 7.608, 3.887], [14.506, 12.136, 0.999], [6.698, 11.324, 4.951], [2.531, 10.112, 10.371], [4.378, 5.503, 9.381], [4.941, 4.525, 13.08], [13.153, 10.372, 6.61], [13.001, 6.743, 5.887], [13.781, 6.578, 2.104], [8.509, 0.486, 7.369], [2.802, 7.1, 2.593], [7.806, 5.394, 1.054], [9.126, 12.317, 12.169], [10.835, 3.444, 14.02], [2.401, 9.37, 14.293], [10.267, 0.996, 10.604], [11.746, 0.915, 1.812], [12.426, 13.902, 12.726], [3.775, 4.968, 5.65], [7.94, 4.84, 11.73], [1.857, 6.59, 11.654], [3.799, 8.949, 6.093], [1.501, 12.945, 12.757], [2.148, 2.335, 11.262], [8.199, 1.707, 2.242], [4.457, 1.713, 3.736], [6.725, 0.466, 11.136], [12.256, 13.836, 8.333], [5.478, 8.111, 12.26], [14.001, 2.728, 4.722], [0.807, 4.696, 8.38], [5.001, 11.76, 12.598], [10.408, 7.197, 0.125], [10.834, 4.431, 3.231], [6.59, 13.972, 0.027], [9.481, 12.895, 2.37], [13.502, 6.219, 13.123], [7.598, 3.831, 5.006], [1.356, 13.86, 9.175], [12.877, 13.358, 4.363], [1.354, 4.475, 14.586], [5.664, 4.56, 1.59], [14.753, 1.296, 14.55]], "Te": [[10.256, 9.66, 9.521], [0.585, 10.177, 3.88], [1.019, 0.737, 7.242], [4.74, 12.529, 7.697], [11.708, 9.975, 2.403], [9.786, 8.998, 6.781], [11.928, 2.153, 6.124], [7.101, 6.044, 8.184], [6.851, 11.148, 9.028], [9.596, 6.165, 6.856], [1.376, 9.874, 6.464], [3.804, 14.149, 9.776], [2.116, 3.651, 2.117], [2.639, 14.068, 5.54], [4.899, 2.254, 7.924], [10.178, 5.793, 10.933], [11.912, 3.506, 8.474]]}}, "run_times": ["melt and quench on a learned NEP in LAMMPS, and an anneal on PET-MAD-S 1.6, 6 runs (100 atoms): 1,089 to 1,115 s each on 4 vCPUs (AMD EPYC).", "r²SCAN+rVV10 relaxation in VASP, 6 runs (100 atoms): 415 to 1,372 s each on 16 vCPUs (AMD EPYC, Intel Xeon).", "r²SCAN response to a field in VASP, 4 runs (100 atoms): 1,643 to 2,824 s each on 16 vCPUs (AMD EPYC, Intel Xeon).", "r²SCAN+rVV10 force constants in VASP, 4 runs (100 atoms): 646 to 887 s each on 16 vCPUs (AMD EPYC).", "r²SCAN+rVV10 elastic constants in VASP, 6 runs (100 atoms): 925 to 1,390 s each on 16 vCPUs (AMD EPYC, Intel Xeon).", "HSE06 levels in VASP, 4 runs (100 atoms): 171 to 228 s each on 16 vCPUs (AMD EPYC, Intel Xeon).", "r²SCAN optical spectrum in VASP, 4 runs (100 atoms): 361 to 761 s each on 16 vCPUs (AMD EPYC)."]}